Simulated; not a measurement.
{"formula": "LaRhBi", "space_group": "P-62m", "property": "plasma frequency and Fermi velocity", "method": {"name": "r²SCAN", "program": "The DFT code and BoltzTraP2 26.3.1", "known_error": "In our tests on 28 metals, its plasma frequencies missed the measured ones by 13% in the median and were mostly too high, most of all in the magnets Fe and FeSn, at 1.7 and 2.6 times the measured."}, "notes": ["BoltzTraP2 interpolated the bands from 108 irreducible k-points. The sums over the Fermi surface are at 300 K, without spin–orbit coupling. The plasma frequency is Drude's, unscreened. All electrons are taken to have one mean free path λ, which isn't calculated. Correlations that make electrons heavier are left out."], "structure": {"cell": {"a": 7.787, "c": 4.178}, "sites": [["La", "3f", 0.4062, 0, 0], ["Rh", "1a", 0, 0, 0], ["Rh", "2d", "1/3", "2/3", 0.5], ["Bi", "3g", 0.7405, 0, 0.5]], "relaxed_in": "r²SCAN", "starting_structure": "a calculated one from the Open Quantum Materials Database"}, "values": {"plasma_frequency_eV": 1.63, "rms_fermi_velocity_1e5_m_per_s": 2.34, "resistivity_times_mean_free_path_1e-16_ohm_m2": 46.6, "lowest_plasma_frequency_eV": 1.46, "highest_plasma_frequency_eV": 1.93, "resistivity_times_mean_free_path_along_best_axis_1e-16_ohm_m2": 29.8, "resistivity_times_mean_free_path_along_worst_axis_1e-16_ohm_m2": 65.1}, "ground_state": {"method": "r²SCAN", "program": "dft", "energy_above_hull_meV_per_atom": 29, "magnetic_order": "none"}, "notes_on_the_results": {"notes": ["The plasma frequency is 1.46 eV in the ab plane and 1.93 along c, with a root mean square of 1.63. On their own k-mesh, these sums have 0.46 states per eV and atom at the Fermi level.", "The resistivity times λ is 65.1 × 10⁻¹⁶ Ω m² in the ab plane and 29.8 along c, with a harmonic mean of 46.6."]}, "run_times": {"this_property": ["r²SCAN single point with band energies (9 atoms, 250 k-points, bands at 42 k-points): 26 s on 4 vCPUs (AMD EPYC).", "r²SCAN single point with band energies, 2 runs (9 atoms, 250 k-points): 17 s (bands at 108 k-points) and 37 s (bands at 320 k-points) on 16 vCPUs (AMD EPYC).", "BoltzTraP2, band interpolation and Boltzmann transport, 2 runs (9 atoms, 6 bands): 2 s (42 irreducible k-points) and 3 s (108 irreducible k-points) on 4 vCPUs (AMD EPYC).", "Together these used 16 vCPU-minutes."]}}